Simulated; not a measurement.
{"material": "A stack of MoSe₂, MoSe₂ and WSe₂, from the bottom, stacked as AbA CaC AbA", "series": ["A stack of MoSe₂, MoSe₂ and WSe₂, from the bottom: the stacking changes"], "method": "Plane-wave PAW DFT in VASP, with static nuclei and a dipole correction, for a free-standing stack. It's relaxed in r²SCAN+rVV10 at 380 eV and 12×12 k-points, and again in each of rev-vdW-DF2, optB86b-vdW and LDA, on that method's own lattice. The layers are strained to one lattice, at which their tensions cancel, so there is no moiré. HSE06-D3(BJ) gives single points on the r²SCAN+rVV10 structures, at 350 eV and 9×9 k-points. Levels are generalised Kohn–Sham ones, on the mesh and the lines of symmetry, or for HSE06 on its mesh and at the main method's edges and valleys. Spin–orbit coupling is left out unless it's named, and starts with spin were tried in r²SCAN+rVV10. Each layer's type of structure is assumed, and it may never have been made in that form. The stacking is chosen, and keeps its threefold symmetry. It needn't be the lowest. The FFT grids are set by hand, so that compared runs share them, and VASP warns wherever one is under its accurate size.", "definitions": "A stacking's letters are its planes' sites from the bottom, with capitals for the anions and a space between layers. Two layers are parallel if the sites run the same way from the first plane of each to its second. The binding energy is against the layers alone on the same lattice, per area of one interface, and a spacing is between the facing planes of atoms. The potential's step is the electrostatic potential in the vacuum above less that below, and so is positive where the dipole points up. An electron's vacuum level is that much higher below than above. The polarisation is the dipole per area, which is ε₀ times the step. The moved electrons are those that cross the middle of a gap as the layers are put together.", "known_errors": ["Against measurements, r²SCAN+rVV10's mean absolute error, as a share of their mean, is 16% for the steps of BN's and four dichalcogenides' parallel stacks of 2 to 6 layers (chiefly Wang et al., arXiv:2108.07659, and Cao et al., arXiv:2407.20303; 14 values, mostly too low; 18% in changes between like cases, with 13 of 16 the right way; mark met); 0.3% for hexagonal layers' lattice constants, against their bulk crystals' (11 values, mostly too high; 2.2% in changes between like cases, with 53 of 53 the right way; mark met); 1.6% for the distances between layers' middles, against their bulk crystals' (13 values, mostly too high; 3.4% in changes between like cases, with 67 of 67 the right way; mark met). The marks are our own, and were set beforehand.", "r²SCAN+rVV10's steps are 10% off measured ones in bilayers and 20% in thicker stacks, for BN and dichalcogenides. It puts MoS₂'s above those of WS₂, MoSe₂ and WSe₂, where the one study of all four puts it lowest.", "The LDA has no long-range dispersion. Its binding energies in an early sample of bilayers differ from r²SCAN+rVV10's by 34% (144 cases, mostly below, and 50% at worst).", "Band edges and gaps weren't checked against measurements. These methods' gaps, HSE06's included, are usually under a free layer's quasiparticle gap."], "layers": [{"layer": "MoSe₂", "structure": "trigonal prismatic (H)", "r²SCAN+rVV10": {"own_lattice_constant_A": 3.302, "strain_percent": 0.01, "size_of_its_own_step_V": 0.0}}, {"layer": "WSe₂", "structure": "trigonal prismatic (H)", "r²SCAN+rVV10": {"own_lattice_constant_A": 3.303, "strain_percent": -0.02, "size_of_its_own_step_V": 0.0}}], "each_layer_against_the_one_below": ["parallel", "parallel"], "lattice_constant_A": {"r²SCAN+rVV10": 3.303, "rev-vdW-DF2": 3.296, "optB86b-vdW": 3.293, "LDA": 3.247}, "binding_energy_meV_per_A2": {"r²SCAN+rVV10": 21.56, "LDA": 12.81}, "spacings_from_the_bottom_A": {"r²SCAN+rVV10": [3.25, 3.267], "rev-vdW-DF2": [3.156, 3.174], "optB86b-vdW": [3.167, 3.187], "LDA": [3.042, 3.069]}, "potential's_step_mV": {"r²SCAN+rVV10": 36.4, "rev-vdW-DF2": 42.1, "optB86b-vdW": 41.7, "LDA": 47.5, "HSE06-D3(BJ)": 29.7}, "methods_agree_on_its_sign": "yes", "polarisation_pC_per_m": {"r²SCAN+rVV10": 0.322, "rev-vdW-DF2": 0.373, "optB86b-vdW": 0.369, "LDA": 0.421, "HSE06-D3(BJ)": 0.263}, "electrons_moved_up_across_each_gap_1e12_per_cm2": {"r²SCAN+rVV10": [-1.59, 0.47]}, "gap_eV": {"r²SCAN+rVV10": 1.216, "rev-vdW-DF2": 1.036, "rev-vdW-DF2 with spin–orbit coupling": 0.866, "optB86b-vdW": 1.061, "LDA": 0.968, "HSE06": 1.609}, "valence_and_conduction_edges_against_the_vacuum_above_eV": {"r²SCAN+rVV10": [-5.24, -4.024], "rev-vdW-DF2": [-5.238, -4.201], "rev-vdW-DF2 with spin–orbit coupling": [-5.083, -4.217], "optB86b-vdW": [-5.202, -4.141], "LDA": [-5.205, -4.237], "HSE06": [-5.435, -3.826]}, "their_places": {"r²SCAN+rVV10": ["Γ, with 14%, 51% and 35% on the layers from the bottom", "0.56 of the way from Γ to K, with 32%, 60% and 8% on the layers from the bottom"], "rev-vdW-DF2 with spin–orbit coupling": ["K, with 0%, 1% and 99% on the layers from the bottom", "0.56 of the way from Γ to K, with 29%, 58% and 13% on the layers from the bottom"], "HSE06": ["Γ, with 13%, 50% and 37% on the layers from the bottom", "K, with 0%, 100% and 0% on the layers from the bottom"]}, "r²SCAN+rVV10_structure": {"cell_A": [[2.8601, -1.6513, 0.0], [2.8601, 1.6513, 0.0], [0.0, 0.0, 31.0]], "fractional_positions": {"Se": "0.0000 0.0000 0.2340; 0.0000 0.0000 0.3412; 0.6667 0.6667 0.4460; 0.6667 0.6667 0.5532; 0.0000 0.0000 0.6586; 0.0000 0.0000 0.7662", "Mo": "0.3333 0.3333 0.2876; 0.0000 0.0000 0.4996", "W": "0.3333 0.3333 0.7124"}}, "run_times": ["r²SCAN+rVV10 relaxation in VASP, 8 runs (3 atoms): 31 to 112 s each on 8 vCPUs (AMD EPYC).", "r²SCAN+rVV10 relaxation in VASP, 5 runs (3 to 9 atoms): 89 to 362 s each on 16 vCPUs (AMD EPYC, Intel Xeon).", "r²SCAN+rVV10 single point and bands in VASP (9 atoms): 168 s on 16 vCPUs (Intel Xeon).", "rev-vdW-DF2 relaxation in VASP, 11 runs (3 to 9 atoms): 29 to 328 s each on 8 vCPUs (AMD EPYC, Intel Xeon).", "rev-vdW-DF2 single point and bands in VASP (9 atoms): 245 s on 16 vCPUs (AMD EPYC).", "rev-vdW-DF2 single point and bands with spin–orbit coupling in VASP (9 atoms): 673 s on 32 vCPUs (AMD EPYC).", "optB86b-vdW relaxation in VASP, 11 runs (3 to 9 atoms): 61 to 273 s each on 8 vCPUs (AMD EPYC, Intel Xeon).", "optB86b-vdW single point and bands in VASP (9 atoms): 135 s on 16 vCPUs (AMD EPYC).", "LDA relaxation in VASP, 11 runs (3 to 9 atoms): 29 to 170 s each on 8 vCPUs (AMD EPYC, Intel Xeon).", "LDA single point and bands in VASP (9 atoms): 92 s on 16 vCPUs (Intel Xeon).", "r²SCAN+rVV10 single points with spin in VASP (9 atoms): 397 s on 16 vCPUs (Intel Xeon).", "r²SCAN+rVV10 single points of the layers, together and alone, in VASP (9 atoms): 292 s on 16 vCPUs (Intel Xeon).", "HSE06-D3(BJ) single point in VASP (9 atoms): 3,273 s on 32 vCPUs (AMD EPYC)."]}